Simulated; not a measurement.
{"formula": "La2SnO5", "space_group": "Pbam", "property": "elastic stiffness", "method": {"name": "r²SCAN, from the stresses under strains of about 1% with the atoms relaxed, at 0 K", "program": "dft", "known_error": "In our tests of r²SCAN on semiconductors and insulators without moments, the bulk modulus was typically 6% from the measured one (167 crystals), and the shear modulus 4%, mostly too high (57)."}, "notes": ["The constants are the independent ones, in Voigt's notation, with x along a and y in the plane of a and b.", "The first three moduli are a polycrystal's, as Hill's means of Reuss's and Voigt's bounds, and they give the sound speeds and the Debye temperature. The hydrostatic bulk modulus is a single crystal's, in the limit of zero pressure. The minimum conductivity is Cahill's estimate of what vibrations alone would carry in the same solid fully disordered, at high temperature, and isn't the crystal's.", "An elastically stable crystal can still have unstable vibrations.", "The values leave out spin–orbit coupling.", "The remaining notes are on the crystal's structure and ground state.", "The gap in r²SCAN is typically 20 to 30% too narrow, by our tests."], "structure": {"cell": {"a": 6.606, "b": 9.72, "c": 3.393}, "sites": [["La", "4g", 0.0582, 0.3322, 0], ["Sn", "2b", 0, 0, 0.5], ["O", "2d", 0, 0.5, 0.5], ["O", "4g", 0.1692, 0.0732, 0], ["O", "4h", 0.1455, 0.8111, 0.5]], "relaxed_in": "r²SCAN", "starting_structure": "a calculated one from the Open Quantum Materials Database"}, "values": {"bulk_modulus_GPa": 160, "shear_modulus_GPa": 69.2, "young_modulus_GPa": 181, "poisson_ratio": 0.31, "elastically_stable": true, "elastic_constants_GPa": {"C11": 201, "C12": 110, "C13": 106, "C22": 263, "C23": 128, "C33": 325, "C44": 80.9, "C55": 74.6, "C66": 50.5}, "density_g_per_cm3": 7.26, "hydrostatic_bulk_modulus_GPa": 156, "bulk_modulus_bounds_GPa": [156, 164], "shear_modulus_bounds_GPa": [67.5, 70.9], "universal_anisotropy_index": 0.31, "bulk_over_shear_modulus": 2.32, "young_moduli_along_x_y_z_GPa": [145, 185, 245], "linear_compressibilities_along_x_y_z_per_TPa": [3.31, 1.78, 1.3], "longitudinal_sound_speed_km_per_s": 5.9, "transverse_sound_speed_km_per_s": 3.09, "mean_sound_speed_km_per_s": 3.45, "debye_temperature_K": 430, "minimum_lattice_thermal_conductivity_W_per_m_K": 1.2}, "ground_state": {"method": "r²SCAN", "program": "dft", "energy_above_hull_meV_per_atom": 80, "magnetic_order": "none"}, "run_times": {"this_property": ["r²SCAN relaxation in a fixed cell for the elastic constants, 7 runs (16 atoms, 108 k-points): from 10 s (3 steps) to 21 s (5 steps) on 16 vCPUs (AMD EPYC), summing to 1.9 min."]}}